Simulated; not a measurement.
{"material": "Ca(001) on VB(111) (CrB structure)", "family": "metal films on borides", "design": {"metal": "Ca(001)", "substrate": "VB(111)"}, "interface": "Ca(001) on VB(111) (CrB structure)", "metal_structure": "fcc", "model": "A clean film on a clean face, at 0 K. It is strained to a common cell with at least six of its atoms to a layer, and never to a smaller one or a multiple of that, even where the two lattices match, so it usually meets the face at many different sites. The work of adhesion is the work to part them, or twice the metal's surface energy if that is less. The contact angle follows from it by the Young–Dupré equation.", "method": "r²SCAN+rVV10 with PAW at 450 eV, in the DFT code. The learned potential PET-MAD searched for the face's reconstruction and the film's placing, and DFT relaxed the lowest that it found, with the ceramic's lower half held and the film's outer layers rigid. There is no dipole correction. Each material's crystal and surface energy, and an insulator's band edges, were calculated once beforehand, and aren't among this design's timed runs.", "check_against_measurements": {"summary": "The work of adhesion was compared with published wetting, mostly read at second hand (Samsonov 1973, Passerone 2006 and 2007, and others). Nearly all is of liquid drops, whose works were divided by 0.78, the median ratio of the liquids' measured tensions to the calculated surface energies. On 18 pairs, changes were 1.21 J/m² off, against 1.36 for predicting none. All 18 were calculated to wet fully, though 13 were measured at over 90°, perhaps on oxidised faces. Each value is then twice the metal's surface energy, whatever the substrate. With one disputed pair, Cu on TiB₂, the method is no better than predicting no change. The height is unchecked. Those pairs are all on TiB₂, ZrB₂ and HfB₂, so the other borides are unchecked, as are films of Sb, Bi and compounds.", "properties": {"work of adhesion": {"bar": "missed, with an error in a change of 1.21 J/m² where at most 0.45 was allowed, and 55% of signs right where 80% were needed", "least_change_taken_as_resolved": "1.3 J/m²"}}}, "caution": "Some of these results are doubtful; see the notes after them.", "work_of_adhesion_J_per_m2": 1.1, "work_to_part_J_per_m2": 2.08, "work_to_part_before_sides_relax_J_per_m2": 2.41, "work_to_part_by_PET_MAD_J_per_m2": 1.94, "given_back_as_sides_relax_J_per_m2": {"film": 0.28, "ceramic": 0.04}, "contact_angle_degrees": 0, "metal_surface_energy_J_per_m2": 0.55, "ceramic_surface_energy_mean_of_both_faces_J_per_m2": 3.82, "first_layer_above_highest_ceramic_atom_angstrom": 2.12, "first_layer_to_nearest_ceramic_atom": {"Ca–B": {"least_angstrom": 2.51, "mean_angstrom": 2.63, "film_atoms": 7, "film_atoms_near_the_least": 7, "near_means_within_angstrom": 0.35}, "Ca–V": {"least_angstrom": 2.91, "mean_angstrom": 3.11, "film_atoms": 7, "film_atoms_near_the_least": 6, "near_means_within_angstrom": 0.35}}, "in_the_top_angstrom_of_a_cell_of_the_bare_face": "2 B and 2 V", "area_angstrom2": 104.9, "film_principal_strains": [0.0163, -0.0421], "angle_as_laid_between_film_shortest_in_plane_bond_and_face_shortest_repeat_degrees": 38.2, "k_mesh": [3, 2, 1], "crystals": ["VB is indexed in Cmcm, with a = 3.025 Å, b = 7.993 Å, c = 2.954 Å, as DFT relaxed it. It started from the Crystallography Open Database's entry 2107291, which PET-MAD relaxed first."], "structure_relaxed_by_PET_MAD": {"cell_angstrom": [[-8.547, 0.0, 0.0], [1.061, -12.272, 0.0], [0.0, 0.0, 30.854]], "elements": ["B", "B", "B", "B", "B", "B", "V", "V", "V", "V", "V", "V", "V", "V", "V", "V", "V", "V", "B", "B", "B", "B", "B", "B", "B", "B", "B", "B", "B", "B", "V", "V", "V", "V", "V", "V", "V", "V", "V", "V", "V", "V", "B", "B", "B", "B", "B", "B", "B", "B", "B", "B", "B", "B", "V", "V", "V", "V", "V", "V", "V", "V", "V", "V", "V", "V", "B", "B", "B", "B", "B", "B", "B", "B", "B", "B", "B", "B", "V", "V", "V", "V", "V", "V", "V", "V", "V", "V", "V", "V", "B", "B", "B", "B", "B", "B", "B", "B", "B", "B", "B", "B", "V", "V", "V", "V", "V", "V", "V", "V", "V", "V", "V", "V", "B", "B", "B", "B", "B", "B", "Ca", "Ca", "Ca", "Ca", "Ca", "Ca", "Ca", "Ca", "Ca", "Ca", "Ca", "Ca", "Ca", "Ca", "Ca", "Ca", "Ca", "Ca", "Ca", "Ca", "Ca", "Ca", "Ca", "Ca", "Ca", "Ca", "Ca", "Ca"], "positions_angstrom": [[-5.313, -4.562, 5.5], [-1.04, -4.562, 5.5], [-4.243, -0.472, 5.5], [0.031, -0.472, 5.5], [-2.111, -8.653, 5.5], [-6.384, -8.653, 5.5], [-2.165, -6.495, 5.672], [-6.438, -6.495, 5.672], [-1.094, -2.404, 5.672], [-5.368, -2.404, 5.672], [-7.509, -10.585, 5.672], [-3.236, -10.585, 5.672], [-4.233, -8.119, 6.098], [0.04, -8.119, 6.098], [-3.163, -4.029, 6.098], [-7.436, -4.029, 6.098], [-1.031, -12.21, 6.098], [-5.304, -12.21, 6.098], [-4.345, -5.905, 6.079], [-0.072, -5.905, 6.079], [-3.275, -1.814, 6.079], [-7.548, -1.814, 6.079], [-1.143, -9.995, 6.079], [-5.416, -9.995, 6.079], [-5.266, -6.721, 7.49], [-0.992, -6.721, 7.49], [-4.195, -2.63, 7.49], [0.078, -2.63, 7.49], [-2.063, -10.811, 7.49], [-6.336, -10.811, 7.49], [-5.376, -4.514, 7.68], [-1.103, -4.514, 7.68], [-4.306, -0.424, 7.68], [-0.032, -0.424, 7.68], [-2.174, -8.605, 7.68], [-6.447, -8.605, 7.68], [-3.171, -6.159, 8.067], [-7.444, -6.159, 8.067], [-2.1, -2.068, 8.067], [-6.374, -2.068, 8.067], [0.032, -10.249, 8.067], [-4.242, -10.249, 8.067], [-4.34, -8.035, 8.267], [-0.067, -8.035, 8.267], [-3.27, -3.944, 8.267], [-7.543, -3.944, 8.267], [-1.138, -12.125, 8.267], [-5.411, -12.125, 8.267], [-4.208, -4.767, 9.541], [0.066, -4.767, 9.541], [-3.137, -0.676, 9.541], [-7.41, -0.676, 9.541], [-1.005, -8.857, 9.541], [-5.278, -8.857, 9.541], [-5.378, -6.646, 9.714], [-1.104, -6.646, 9.714], [-4.307, -2.555, 9.714], [-0.034, -2.555, 9.714], [-2.175, -10.736, 9.714], [-6.448, -10.736, 9.714], [-2.098, -4.197, 10.14], [-6.37, -4.198, 10.131], [-1.023, -0.11, 10.135], [-5.299, -0.106, 10.128], [-7.442, -8.29, 10.134], [-3.17, -8.286, 10.134], [-3.272, -6.079, 10.301], [-7.544, -6.081, 10.296], [-2.195, -1.992, 10.304], [-6.471, -1.99, 10.294], [-0.063, -10.172, 10.3], [-4.342, -10.17, 10.296], [-4.213, -6.896, 11.599], [0.066, -6.897, 11.594], [-3.133, -2.808, 11.604], [-7.406, -2.812, 11.587], [-1.0, -10.991, 11.586], [-5.279, -10.989, 11.588], [-4.298, -4.688, 11.788], [-0.026, -4.689, 11.781], [-3.221, -0.598, 11.779], [-7.497, -0.598, 11.778], [-1.1, -8.776, 11.771], [-5.376, -8.781, 11.778], [-2.104, -6.329, 12.177], [-6.372, -6.332, 12.164], [-1.024, -2.242, 12.197], [-5.292, -2.244, 12.162], [-7.44, -10.422, 12.187], [-3.171, -10.419, 12.168], [-2.211, -4.125, 12.364], [-6.475, -4.13, 12.351], [-1.124, -0.038, 12.357], [-5.406, -0.036, 12.337], [-7.555, -8.221, 12.351], [-3.292, -8.216, 12.346], [-3.109, -4.952, 13.766], [-7.383, -4.942, 13.804], [-2.012, -0.853, 13.746], [-6.28, -0.86, 13.749], [0.085, -9.038, 13.745], [-4.193, -9.055, 13.762], [-4.298, -6.828, 13.813], [-0.015, -6.823, 13.784], [-3.209, -2.722, 13.817], [-7.473, -2.724, 13.752], [-1.08, -10.903, 13.763], [-5.363, -10.926, 13.778], [-5.309, -4.356, 14.168], [-1.005, -4.381, 14.126], [-4.191, -0.269, 14.09], [-8.452, -0.29, 14.139], [-2.118, -8.452, 14.088], [-6.383, -8.451, 14.149], [-2.108, -6.301, 14.383], [-6.4, -6.292, 14.303], [-1.036, -2.192, 14.437], [-5.32, -2.212, 14.327], [-7.487, -10.378, 14.435], [-3.168, -10.386, 14.379], [-11.596, -4.953, 16.461], [-8.242, -3.158, 16.647], [-14.148, -0.983, 16.509], [-8.967, -8.893, 16.363], [-6.541, -6.279, 16.788], [-9.36, -12.588, 16.378], [-13.058, -9.447, 16.445], [-14.23, -3.839, 19.705], [-10.761, -2.25, 19.729], [-7.353, -0.379, 19.723], [-12.605, -7.354, 19.74], [-9.145, -5.7, 19.691], [-11.128, -10.941, 19.664], [-7.507, -9.129, 19.773], [-11.689, -4.777, 22.58], [-8.178, -3.024, 22.58], [-13.213, -1.271, 22.58], [-10.165, -8.283, 22.58], [-6.654, -6.53, 22.58], [-8.641, -11.789, 22.58], [-13.676, -10.036, 22.58], [-14.207, -3.9, 25.354], [-10.696, -2.147, 25.354], [-7.184, -0.394, 25.354], [-12.683, -7.406, 25.354], [-9.171, -5.653, 25.354], [-11.158, -10.913, 25.354], [-7.647, -9.16, 25.354]]}, "structure_relaxed_by_DFT": {"cell_angstrom": [[-8.547, 0.0, 0.0], [1.061, -12.272, 0.0], [0.0, 0.0, 30.854]], "elements": ["B", "B", "B", "B", "B", "B", "V", "V", "V", "V", "V", "V", "V", "V", "V", "V", "V", "V", "B", "B", "B", "B", "B", "B", "B", "B", "B", "B", "B", "B", "V", "V", "V", "V", "V", "V", "V", "V", "V", "V", "V", "V", "B", "B", "B", "B", "B", "B", "B", "B", "B", "B", "B", "B", "V", "V", "V", "V", "V", "V", "V", "V", "V", "V", "V", "V", "B", "B", "B", "B", "B", "B", "B", "B", "B", "B", "B", "B", "V", "V", "V", "V", "V", "V", "V", "V", "V", "V", "V", "V", "B", "B", "B", "B", "B", "B", "B", "B", "B", "B", "B", "B", "V", "V", "V", "V", "V", "V", "V", "V", "V", "V", "V", "V", "B", "B", "B", "B", "B", "B", "Ca", "Ca", "Ca", "Ca", "Ca", "Ca", "Ca", "Ca", "Ca", "Ca", "Ca", "Ca", "Ca", "Ca", "Ca", "Ca", "Ca", "Ca", "Ca", "Ca", "Ca", "Ca", "Ca", "Ca", "Ca", "Ca", "Ca", "Ca"], "positions_angstrom": [[-5.313, -4.562, 5.5], [-1.04, -4.562, 5.5], [-4.243, -0.472, 5.5], [0.031, -0.472, 5.5], [-2.111, -8.653, 5.5], [-6.384, -8.653, 5.5], [-2.165, -6.495, 5.672], [-6.438, -6.495, 5.672], [-1.094, -2.404, 5.672], [-5.368, -2.404, 5.672], [-7.509, -10.585, 5.672], [-3.236, -10.585, 5.672], [-4.233, -8.119, 6.098], [0.04, -8.119, 6.098], [-3.163, -4.029, 6.098], [-7.436, -4.029, 6.098], [-1.031, -12.21, 6.098], [-5.304, -12.21, 6.098], [-4.345, -5.905, 6.079], [-0.072, -5.905, 6.079], [-3.275, -1.814, 6.079], [-7.548, -1.814, 6.079], [-1.143, -9.995, 6.079], [-5.416, -9.995, 6.079], [-5.266, -6.721, 7.49], [-0.992, -6.721, 7.49], [-4.195, -2.63, 7.49], [0.078, -2.63, 7.49], [-2.063, -10.811, 7.49], [-6.336, -10.811, 7.49], [-5.376, -4.514, 7.68], [-1.103, -4.514, 7.68], [-4.306, -0.424, 7.68], [-0.032, -0.424, 7.68], [-2.174, -8.605, 7.68], [-6.447, -8.605, 7.68], [-3.171, -6.159, 8.067], [-7.444, -6.159, 8.067], [-2.1, -2.068, 8.067], [-6.374, -2.068, 8.067], [0.032, -10.249, 8.067], [-4.242, -10.249, 8.067], [-4.34, -8.035, 8.267], [-0.067, -8.035, 8.267], [-3.27, -3.944, 8.267], [-7.543, -3.944, 8.267], [-1.138, -12.125, 8.267], [-5.411, -12.125, 8.267], [-4.208, -4.767, 9.541], [0.066, -4.767, 9.541], [-3.137, -0.676, 9.541], [-7.41, -0.676, 9.541], [-1.005, -8.857, 9.541], [-5.278, -8.857, 9.541], [-5.378, -6.646, 9.714], [-1.104, -6.646, 9.714], [-4.307, -2.555, 9.714], [-0.034, -2.555, 9.714], [-2.175, -10.736, 9.714], [-6.448, -10.736, 9.714], [-2.098, -4.191, 10.13], [-6.369, -4.194, 10.126], [-1.023, -0.104, 10.129], [-5.299, -0.102, 10.12], [-7.442, -8.285, 10.127], [-3.169, -8.282, 10.125], [-3.271, -6.076, 10.299], [-7.544, -6.078, 10.298], [-2.194, -1.988, 10.303], [-6.471, -1.987, 10.295], [-0.063, -10.168, 10.3], [-4.34, -10.166, 10.294], [-4.208, -6.898, 11.589], [0.07, -6.898, 11.588], [-3.13, -2.808, 11.595], [-7.402, -2.811, 11.581], [-0.995, -10.992, 11.579], [-5.273, -10.991, 11.577], [-4.297, -4.688, 11.784], [-0.021, -4.688, 11.781], [-3.218, -0.598, 11.78], [-7.494, -0.597, 11.776], [-1.098, -8.775, 11.774], [-5.373, -8.778, 11.775], [-2.101, -6.323, 12.157], [-6.37, -6.325, 12.155], [-1.022, -2.234, 12.177], [-5.292, -2.24, 12.148], [-7.44, -10.416, 12.171], [-3.171, -10.414, 12.151], [-2.206, -4.123, 12.353], [-6.469, -4.126, 12.35], [-1.118, -0.036, 12.353], [-5.4, -0.036, 12.33], [-7.55, -8.216, 12.35], [-3.285, -8.215, 12.341], [-3.117, -4.952, 13.778], [-7.388, -4.942, 13.806], [-2.014, -0.853, 13.76], [-6.29, -0.859, 13.76], [0.085, -9.038, 13.757], [-4.196, -9.054, 13.771], [-4.289, -6.833, 13.786], [-0.01, -6.825, 13.776], [-3.196, -2.732, 13.798], [-7.468, -2.724, 13.746], [-1.071, -10.911, 13.747], [-5.35, -10.93, 13.748], [-5.295, -4.352, 14.171], [-1.007, -4.373, 14.121], [-4.19, -0.265, 14.09], [-8.447, -0.279, 14.151], [-2.108, -8.447, 14.098], [-6.365, -8.448, 14.144], [-2.11, -6.3, 14.344], [-6.389, -6.294, 14.297], [-1.027, -2.188, 14.405], [-5.306, -2.206, 14.307], [-7.468, -10.376, 14.401], [-3.164, -10.385, 14.354], [-11.616, -5.099, 16.488], [-8.314, -3.189, 16.656], [-14.21, -1.063, 16.537], [-8.92, -8.973, 16.375], [-6.583, -6.283, 16.795], [-9.446, -12.682, 16.391], [-13.052, -9.492, 16.44], [-14.244, -3.838, 19.646], [-10.777, -2.291, 19.718], [-7.416, -0.386, 19.682], [-12.618, -7.352, 19.716], [-9.148, -5.716, 19.669], [-11.138, -10.962, 19.64], [-7.482, -9.117, 19.756], [-11.69, -4.778, 22.551], [-8.178, -3.024, 22.551], [-13.214, -1.271, 22.551], [-10.166, -8.284, 22.551], [-6.654, -6.531, 22.551], [-8.641, -11.79, 22.551], [-13.677, -10.037, 22.551], [-14.207, -3.901, 25.325], [-10.696, -2.148, 25.325], [-7.185, -0.395, 25.325], [-12.683, -7.407, 25.325], [-9.172, -5.654, 25.325], [-11.159, -10.913, 25.325], [-7.648, -9.16, 25.325]]}, "work_of_adhesion_is_capped": "The calculated work to part is larger than the metal's own work of cohesion, so the work of adhesion is the latter. The work to part is the interface's, and a margin of under about 0.1 J/m² doesn't settle which would break first.", "notes_on_the_results": {"warnings": ["The first layer's atoms have moved sideways against one another by 0.9 Å in rms, so that layer has turned or rearranged under the rest of the film, and the results are for that structure. In PET-MAD this placing takes 1.94 J/m² to part, against a median of 1.93 for all 16."]}, "run_times": ["search of a film's placings with PET-MAD (148 atoms): 79 s on 16 vCPUs (AMD EPYC).", "r²SCAN+rVV10 relaxation of a slab, 5 runs (28 to 148 atoms): 21 to 428 s each on 16 vCPUs (AMD EPYC, Intel Xeon)."]}